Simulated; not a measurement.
{"formula": "Sr2NiAsN", "space_group": "P4/mmm", "property": "optical response and colour of a metal", "method": {"name": "r²SCAN", "program": "dft", "known_error": "In our tests on 21 metals, its reflectance near 633 nm missed the measured one by 4 percentage points in the median, but by 19 to 28 in copper, TiN and AuAl₂, and in an earlier test by 38 in VN."}, "notes": ["The spectrum is that of independent particles, without local fields or spin–orbit coupling. The free electrons' damping isn't calculated, but taken as 0.1 eV. The transitions between bands are smeared by 0.1 eV, and their lifetimes, which would smooth peaks and dips, are left out.", "The lowest plasmon is taken as the first energy at which ε₁ rises through zero with an ε₂ under 2, or under 5 if that zero is sharp. The strongest peak of energy loss can lie far higher."], "caution": "Some of these results are doubtful; see the notes after them.", "structure": {"cell": {"a": 5.475, "c": 3.505}, "sites": [["Sr", "2e", 0, 0.5, 0.5], ["Ni", "1a", 0, 0, 0], ["As", "1c", 0.5, 0.5, 0], ["N", "1b", 0, 0, 0.5]], "relaxed_in": "r²SCAN", "starting_structure": "a calculated one from the Alexandria database"}, "values": {"unscreened_plasma_energy_of_free_electrons_eV": 4.29, "least_unscreened_plasma_energy_over_polarisations_eV": 1.16, "polarisation_of_plasmon_and_onset": "along c", "lowest_plasmon_eV": 3.24, "interband_onset_eV": 0.46, "width_of_clear_window_above_plasmon_eV": 0.0, "reflectance_percent": {"450 nm": 46, "550 nm": 48, "633 nm": 46, "650 nm": 46}, "permittivity_at_633_nm": {"ε1": 2.6, "ε2": 2.4}, "interband_ε2": {"0.5 eV": 3.9, "0.75 eV": 4.6, "1 eV": 5.1, "1.25 eV": 4.1, "1.5 eV": 3.1, "2 eV": 2.2, "3 eV": 6.2, "5 eV": 6.6}, "colour_CIELAB": {"L*": 75, "a*": -2, "b*": 2, "C*": 3}, "sunlight_absorbed_by_an_opaque_piece_percent": 55, "daylight_through_a_10_nm_film_percent": 51, "width_of_hyperbolic_range_eV": 2.26, "absorption_of_a_small_sphere_in_water_um2_per_um3": {"400 to 700 nm": 28, "700 to 1350 nm": 2.7}, "mean_interband_ε2_from_800_to_2500_nm": 4.3}, "ground_state": {"method": "r²SCAN", "program": "dft", "energy_above_hull_meV_per_atom": 52, "magnetic_order": "none"}, "notes_on_the_results": {"notes": ["A reflectance is a flat surface's at normal incidence, and the colour is that of its mirror reflection in daylight. They and ε are means over polarisations. The film is free-standing, and the sunlight is AM1.5G. The sphere is far smaller than the wavelength, and a value for a range is a mean over photon energy.", "The crystal is so anisotropic that the film is calculated from the whole tensor of ε, and not from its mean. The film's value is the daylight that passes through flat grains which are much wider than the wavelength, averaged over all their orientations, for unpolarised light that falls face on. A single crystal 10 nm thick would pass 37 to 61%, depending on its orientation. A film whose grains are far smaller than its thickness would pass 50%, by Bruggeman's effective medium. We haven't tested either model of the grains against a measured film, and grains of a size between them can give a value outside both.", "The free electrons' plasma energy is 4.29 eV (1.2 across c and 7.3 along c). The plasmon is given for light polarised along c, where the crystal conducts best. With the transitions between bands, the lowest plasmon lies at 3.24 eV, where that polarisation's ε₁ rises through zero and ε₂, with the free electrons' part, is 1.3. By axis, the lowest plasmons are: none under 8 eV (a zero at 0.34 eV is too damped) across c and 3.24 eV along c.", "Up to 8 eV, the mean ε₂ of the transitions between bands has local peaks of 5.2 at 1.0 eV, 8.1 at 3.3 eV and 7.1 at 4.9 eV. For light polarised along c, the ε₂ of the transitions between bands first reaches 1 at 0.46 eV. It is over 1 at the plasmon, so no clear window, in which it would stay under 1, opens there.", "At 633 nm, by axis, ε is 9.6 + 2.0i across c and −11 + 3.3i along c. Depending on the polarisation, it reflects 27% across c and 86% along c, a contrast of 59 points.", "Between 0.5 and 5 eV, a small sphere of it in water absorbs with its most prominent peak at 2.72 eV, where its cross-section for each volume is 74 μm² per μm³ and ε is −3.4 + 1.4i for the polarisation that absorbs most. The sphere's plasmon needs ε₁ near −3.5 and a small ε₂.", "From 0.78 eV to 3.04 eV the crystal is hyperbolic: ε₁ is negative for one polarisation and positive for another, and in both larger in size than ε₂. The loss matters least at 1.80 eV, where ε is 8.7 + 1.9i across c and −14 + 4.1i along c. Its lower end is set by the positive ε₁, and just beyond it ε is 5.4 + 5.4i across c. Its upper end is set by the positive ε₁, and just beyond it ε is 9.2 + 9.3i across c.", "Its free electrons move almost only along one direction. Such a metal often opens a gap by a Peierls distortion, which needs a larger cell or less symmetry than the relaxation allows."]}, "run_times": {"this_property": ["r²SCAN single point with independent-particle optics (5 atoms, 588 k-points, 294-point k-mesh for the optics, 76 bands, k·p interpolation between the k-points): 42 s on 4 vCPUs (AMD EPYC)."]}}